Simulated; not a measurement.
{"reaction": "W(O)Me4 → W(O)Me3 + Me", "what": "Loss of Me from tetramethyloxotungsten as a radical, in the gas", "ligands": {"Me": "methyl"}, "about": "Each species is calculated as one uncharged molecule in vacuum, in its lowest form found, whatever its form in a real solid, liquid or vapour. Molecules are chosen to fill series, and some have never been made.", "series": ["Loss of X from W(O)X4 as a radical, in the gas"], "method": {"program": "The DFT code, in Gaussian basis sets, with all electrons and scalar relativity (X2C).", "structures": "Shapes, conformers and spins were searched with the learned potential OrbMol-v2. The lowest few of each spin were then relaxed in PBE0-D3(BJ), which also gave the harmonic vibrations. That used x2c-TZVPPall on C and H, and the energies' basis on other atoms.", "energies": "Single points on those structures, each with a search for lower electronic states, in x2c-TZVPPall (quadruple zeta from K on) with added diffuse functions, and with no counterpoise correction. Open shells are unrestricted, and so is a singlet where that lowers it. Each species has the spin that is lowest in ωB97M-V, which is the main method. ωB97M(2) is a double hybrid. Its second-order term can fail badly for a partly filled d shell, above all in the first row.", "CCSD(T)": "On restricted Hartree–Fock orbitals, in x2c-TZVPPall, plus MP2's change on going to x2c-QZVPPall with added diffuse functions. Hf to Hg instead have cc-pwCVTZ-PP and cc-pwCVQZ-PP, with core potentials. The valence is correlated, with any shells just under it, and the rest is frozen. It isn't extrapolated to a complete basis.", "thermal_terms": "An ideal gas at 1 bar, of rigid rotors with PBE0-D3(BJ)'s unscaled harmonic vibrations. The entropy of modes under about 100 cm⁻¹ is damped by Grimme's formula. Only one conformer counts, so entropies and free energies of floppy molecules are rough. All the methods share these terms, and the spin–orbit shift.", "charges_and_bond_orders": "Intrinsic charges and spin populations come from the DFT code's own form of intrinsic atomic orbitals, and bond orders are Wiberg–Mayer indices in similar orbitals.", "spin_orbit_coupling": "Its shift is that of self-consistent two-component PBE0, in a triple-zeta basis with spin–orbit core potentials on heavy atoms. A light degenerate radical has its first-order lowering instead, and a free F, Cl or Br atom has its hydride's shift plus that lowering (an atom's from the DFT code's built-in PBE atom)."}, "check_against_measurements": "On 30 measured transition metals' bond enthalpies (nearly all to F, Cl or methyl, and none of them to Zr or Hf), ωB97M-V is off by a mean of 18 kJ/mol (4.8%), and passes the marks that were set beforehand. Its changes between like molecules are 23% off, and 47 of the 49 clear ones have the right sign. The other methods' mean errors are PBE0-D3(BJ) 3.7%, r²SCAN-D4 6.2%, ωB97M(2) 5.3%, CCSD(T) 3.8% on 25. CCSD(T)'s leaves out 1 case with a free Cu atom or opposed spins, withheld by a rule made after this check showed that such values can be far off.", "check_of_the_search": "Of 139 random reactions that were searched again, with 2.5 times the effort and other random starts, 0 of 263 species and 2 of 32 saddles came out over 4 kJ/mol lower. The largest fall in a barrier was 41 kJ/mol (13%). The reaction enthalpies moved by a mean of 0.1 kJ/mol (0.04%). That leaves out 1 whose repeat hadn't ended.", "products_less_reactants": {"enthalpy_at_298_K_kJ_per_mol": {"ωB97M-V": 188.8, "PBE0-D3(BJ)": 183.6, "r²SCAN-D4": 177.6, "ωB97M(2)": 196.8, "CCSD(T)": 188.7}, "agreement": "The 5 values agree on its sign. They span 19 kJ/mol, or 10% of ωB97M-V's.", "its_parts_kJ_per_mol": {"ωB97M-V electronic energy": 204.4, "spin–orbit shift": 0.3, "PBE0-D3(BJ) zero-point energy": -21.9, "heating to 298 K": 6.0}, "PBE0-D3(BJ)_entropy_at_298_K_J_per_mol_K": 175, "ωB97M-V_Gibbs_energy_at_1_bar_kJ_per_mol": {"298 K": 137, "500 K": 101, "700 K": 66}, "D3(BJ)_dispersion's_part_of_PBE0's_value_kJ_per_mol": 12.0}, "the_broken_bond_in_PBE0-D3(BJ)": {"ligand": "Me", "distances_Å": {"W–C": 2.17}, "bond_order": 0.78, "relaxed_force_constant_N_per_m": 145, "ligand's_intrinsic_charge_e": -0.29, "ligand's_Bader_charge_e": -0.36, "electronic_energy_to_part_the_unrelaxed_fragments_kJ_per_mol": 304, "their_relaxation_afterwards_kJ_per_mol": {"the rest": -69, "the ligand": -35}}, "ceilings_on_the_rate": {"method": "A rough ceiling, as no path was searched: the equilibrium constant, times the rate at which the two products would rejoin if every collision of hard spheres 5 Å across did so, and at most kT/h. A barrier to rejoining, a change of spin or the need to line up makes the real rate lower, perhaps by powers of ten. It's the forward rate alone, in the high-pressure limit, so a small molecule at a reactor's pressure can be far slower, and a surface far faster. The rates aren't checked against measurements, and an error of 10 kJ/mol changes one 8-fold at 300 °C. The methods share their entropies, whose error can be tenfold too, and isn't in the spread.", "200 °C": {"log10_of_the_rate_per_s": {"ωB97M-V": -1.7, "PBE0-D3(BJ)": -1.1, "r²SCAN-D4": -0.4, "ωB97M(2)": -2.6, "CCSD(T)": -1.7}, "spread_across_methods_in_powers_of_ten": 2.1, "in_ωB97M-V": {"set_by": "the products' parting", "ΔH_kJ_per_mol": 189, "log10_of_the_prefactor_of_exp(−ΔH/RT)_per_s": 19.2}}, "300 °C": {"log10_of_the_rate_per_s": {"ωB97M-V": 1.9, "PBE0-D3(BJ)": 2.4, "r²SCAN-D4": 2.9, "ωB97M(2)": 1.2, "CCSD(T)": 1.9}, "spread_across_methods_in_powers_of_ten": 1.7, "in_ωB97M-V": {"set_by": "the products' parting", "ΔH_kJ_per_mol": 189, "log10_of_the_prefactor_of_exp(−ΔH/RT)_per_s": 19.1}}, "400 °C": {"log10_of_the_rate_per_s": {"ωB97M-V": 4.4, "PBE0-D3(BJ)": 4.8, "r²SCAN-D4": 5.3, "ωB97M(2)": 3.8, "CCSD(T)": 4.4}, "spread_across_methods_in_powers_of_ten": 1.5, "in_ωB97M-V": {"set_by": "the products' parting", "ΔH_kJ_per_mol": 188, "log10_of_the_prefactor_of_exp(−ΔH/RT)_per_s": 19.0}}}, "species": [{"species": "W(O)Me4", "name": "tetramethyloxotungsten", "formula": "C4H12OW", "spin": "singlet", "starts_relaxed": {"by the learned potential": 16, "by DFT, until clearly higher": 1}, "in_PBE0-D3(BJ)": {"bonds_to_the_centre": [{"ligand": "O", "count": 1, "distances_Å": {"W–O": 1.687}, "bond_order": 1.85, "relaxed_force_constant_N_per_m": 875, "ligand's_intrinsic_charge_e": -0.56}, {"ligand": "Me", "count": 1, "distances_Å": {"W–C": 2.17}, "bond_order": 0.78, "relaxed_force_constant_N_per_m": 145, "ligand's_intrinsic_charge_e": -0.29}, {"ligand": "Me", "count": 3, "distances_Å": {"W–C": 2.129}, "bond_order": 0.83, "relaxed_force_constant_N_per_m": 129, "ligand's_intrinsic_charge_e": -0.29}], "angles_degrees": {"C–W–C": [77, 88, 90, 135, 141], "C–W–O": [107, 108, 109, 117]}, "centre's_charge_e": {"intrinsic": 1.76, "Bader": 2.45}, "dipole_moment_D": 2.25, "highest_filled_level_eV": -7.55, "orbital_gap_eV": 4.54, "zero_point_energy_kJ_per_mol": 382.2, "entropy_at_298_K_J_per_mol_K": 420, "strongest_harmonic_infrared_bands_[cm⁻¹,km/mol]": [[520, 104], [540, 33], [1056, 151], [1214, 26], [1433, 20]], "atoms_Å": "W 0.000 0.000 0.000; O 0.399 1.593 0.385; C 0.555 -0.384 -2.063; H 1.629 -0.281 -2.222; H 0.278 -1.414 -2.306; H 0.037 0.274 -2.760; C 1.756 -1.188 0.201; H 1.938 -1.248 1.282; H 1.644 -2.197 -0.198; H 2.632 -0.727 -0.254; C -1.870 0.056 -1.028; H -2.616 0.328 -0.272; H -2.141 -0.906 -1.465; H -1.898 0.814 -1.810; C -0.950 -1.135 1.523; H -1.862 -0.637 1.864; H -0.285 -1.218 2.390; H -1.209 -2.142 1.186"}}, {"species": "W(O)Me3", "name": "trimethyloxotungsten", "formula": "C3H9OW", "spin": "doublet", "⟨S²⟩_in_ωB97M-V": 0.755, "starts_relaxed": {"by the learned potential": 16, "by DFT, until clearly higher": 1}, "in_PBE0-D3(BJ)": {"bonds_to_the_centre": [{"ligand": "O", "count": 1, "distances_Å": {"W–O": 1.687}, "bond_order": 1.97, "relaxed_force_constant_N_per_m": 910, "ligand's_intrinsic_charge_e": -0.55}, {"ligand": "Me", "count": 2, "distances_Å": {"W–C": 2.111}, "bond_order": 0.85, "relaxed_force_constant_N_per_m": 229, "ligand's_intrinsic_charge_e": -0.36}, {"ligand": "Me", "count": 1, "distances_Å": {"W–C": 2.091}, "bond_order": 0.97, "relaxed_force_constant_N_per_m": 247, "ligand's_intrinsic_charge_e": -0.24}], "angles_degrees": {"C–W–C": [102, 103, 116], "C–W–O": [101, 116]}, "centre's_charge_e": {"intrinsic": 1.5, "Bader": 2.16}, "centre's_intrinsic_spin_population": 0.97, "dipole_moment_D": 2.62, "highest_filled_level_eV": -5.29, "orbital_gap_eV": 3.35, "zero_point_energy_kJ_per_mol": 282.1, "entropy_at_298_K_J_per_mol_K": 400, "strongest_harmonic_infrared_bands_[cm⁻¹,km/mol]": [[482, 29], [570, 32], [680, 21], [1041, 165], [1414, 19]], "atoms_Å": "W 0.000 0.000 0.000; O 1.485 0.796 0.065; C -1.218 0.162 1.717; H -0.621 0.304 2.621; H -1.871 1.042 1.621; H -1.860 -0.714 1.865; C -1.013 0.079 -1.851; H -1.627 -0.810 -2.037; H -1.679 0.955 -1.868; H -0.317 0.193 -2.685; C 0.627 -1.994 0.062; H 1.162 -2.250 0.980; H 1.239 -2.282 -0.797; H -0.301 -2.580 0.032"}}, {"species": "Me", "name": "methyl radical", "formula": "CH3", "smiles": "[CH3]", "spin": "doublet", "⟨S²⟩_in_ωB97M-V": 0.753}], "run_times": ["search over shapes, conformers and spins, with the learned potential OrbMol-v2, 3 runs (4 to 18 atoms): 14 to 85 s each on 4 vCPUs (AMD EPYC).", "PBE0-D3(BJ) relaxations and vibrations, in the DFT code, 2 runs (14 to 18 atoms): 307 to 331 s each on 8 vCPUs (AMD EPYC).", "single points in four functionals, with PBE0's charges and bond orders, in the DFT code, 2 runs (14 to 18 atoms): 160 to 177 s each on 8 vCPUs (AMD EPYC).", "PBE0-D3(BJ) relaxations and vibrations, in the DFT code (4 atoms): 14 s on 4 vCPUs (Intel Xeon).", "single points in four functionals, with PBE0's charges and bond orders, in the DFT code (4 atoms): 15 s on 4 vCPUs (AMD EPYC).", "PBE0 single points without and with spin–orbit coupling, in the DFT code (18 atoms): 17 s on 8 vCPUs (AMD EPYC).", "CCSD(T) in a triple-zeta basis, and MP2 in a quadruple-zeta one, in the DFT code, 2 runs (14 to 18 atoms): 375 to 886 s each on 16 vCPUs (AMD EPYC).", "PBE0 single points without and with spin–orbit coupling, in the DFT code, 2 runs (4 to 14 atoms): 3 to 71 s each on 4 vCPUs (AMD EPYC).", "CCSD(T) in a triple-zeta basis, and MP2 in a quadruple-zeta one, in the DFT code (4 atoms): 4 s on 4 vCPUs (AMD EPYC).", "PBE0-D3(BJ) single points of the two unrelaxed fragments, in the DFT code (14 atoms): 30 s on 4 vCPUs (AMD EPYC)."]}